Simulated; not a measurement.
{"formula": "Ti4Cu2O", "space_group": "Fd-3m", "property": "vacancy", "of": {"defect": "Cu vacancy", "charge": 0}, "method": {"name": "r²SCAN supercell, relaxed in a fixed cell", "program": "dft", "known_error": "In 25 pure metals the vacancy's energy was 0.3 eV from the measured one on average and up to 1.1 eV off; no alloy or metallic compound was checked, and of magnetic compounds only two oxides, whose O vacancies were 0.3 and 0.9 eV too high."}, "notes": ["Those differ slightly, which adds to the error of any difference between the runs, and can by itself fail a check.", "It is in a ferromagnetic supercell of 56 atoms that repeats every 8.1 Å.", "In the compound the chemical potential of Cu is at most its element's, and wherever it is lower, the vacancy costs less by as much.", "The remaining notes are on the crystal's structure and ground state.", "r²SCAN can give a metal moments that are too large, or that the real one lacks, and can choose the wrong order."], "caution": "The crystal's structure or ground state is in some doubt; see the notes after the results.", "values": {"formation_energy_with_its_atom_put_in_its_element_eV": 1.34, "the_same_with_no_atom_moved_eV": 1.85, "element_as": "fcc Cu (space group Fm-3m)", "change_of_net_moment_muB": 0.2}, "structure": {"origin_choice": 2, "cell": {"a": 11.39}, "sites": [["Ti", "16c", 0, 0, 0], ["Ti", "48f", 0.4417, 0.125, 0.125], ["Cu", "32e", 0.2089, 0.2089, 0.2089], ["O", "16d", 0.5, 0.5, 0.5]], "relaxed_in": "r²SCAN", "starting_structure": "a measured one from the Crystallography Open Database"}, "ground_state": {"method": "r²SCAN", "program": "dft", "energy_above_hull_meV_per_atom": 0, "magnetic_order": "ferromagnetic", "kind_of_order_is_decided_in_this_method": false}, "notes_on_the_results": {"notes": ["Relaxing moves the nearest atoms: 6 Ti by 0.01 to 0.30 Å inwards; 3 Cu by 0.09 Å outwards on average. The distances that shorten by 0.4 Å or more, to under 3.6 Å, are 2 Ti–Ti from 4.03 to 3.59 Å.", "A learned potential (PET-OMat) gave DFT its first guess, and found no other low minimum by pushing the atoms around this vacancy.", "The remaining notes are on the crystal's structure and ground state.", "The magnetic order is undecided, since the lowest states are too close to rank with confidence."]}, "run_times": {"this_property": ["The learned potential PET-OMat, relaxations of a supercell with a vacancy (55 atoms, 1 defect position): 39 s on 16 vCPUs (AMD EPYC).", "r²SCAN relaxation in a fixed cell, 2 runs (25 k-points, spin-polarised, 5 steps): 2.4 min (56 atoms) and 2.7 min (55 atoms) on 16 vCPUs (AMD EPYC).", "r²SCAN single point (28 atoms, 392 k-points, spin-polarised): 21 min on 16 vCPUs (AMD EPYC).", "r²SCAN single point (28 atoms, 50 k-points, spin-polarised): 38 s on 4 vCPUs (AMD EPYC).", "r²SCAN single point, 2 runs (55 atoms, spin-polarised): 81 s (25 k-points) and 6.7 min (196 k-points) on 16 vCPUs (AMD EPYC).", "Together these used 9.3 vCPU-hours.", "Its runs, timed or not, include those on the perfect crystal, but not any shared ones behind its element's energy."]}}